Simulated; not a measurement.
{"formula": "AgZnAsS3", "space_group": "Cc", "property": "pair of antisites", "of": {"defect": "Ag and Zn on each other's sites", "charge": 0}, "method": {"name": "r²SCAN supercell, relaxed in a fixed cell", "program": "dft", "known_error": "It wasn't checked against measurement; in our tests larger cells changed it by up to 0.52 eV, and may change it by more where the two atoms aren't neighbours or leave their sites."}, "notes": ["Two nearby atoms of unlike elements, from among Ag, As and Zn, were exchanged in a supercell of 60 atoms that repeats every 11.1 Å, and all atoms were relaxed in the fixed cell.", "Only the neutral defect was calculated, though in a crystal with a gap a charged one may cost less.", "The remaining notes are on the crystal's structure and ground state.", "r²SCAN puts Cu's and Ag's filled d levels too high, so such a compound's gap is typically 0.6 to 1.1 eV too narrow, and can close."], "values": {"energy_to_exchange_two_nearby_atoms_eV": 0.57}, "structure": {"cell": {"a": 6.578, "b": 11.089, "c": 7.619, "beta": 115.04}, "sites": [["Ag", "4a", 0, 0.0425, 0], ["Zn", "4a", 0.0293, 0.2865, 0.5298], ["As", "4a", 0.4974, 0.1364, 0.5012], ["S", "4a", 0.379, 0.3708, 0.1547], ["S", "4a", 0.423, 0.2706, 0.7038], ["S", "4a", 0.4261, 0.0338, 0.1248]], "relaxed_in": "r²SCAN", "starting_structure": "a calculated one from the Alexandria database"}, "ground_state": {"method": "r²SCAN", "program": "dft", "energy_above_hull_meV_per_atom": 35, "magnetic_order": "none"}, "notes_on_the_results": {"notes": ["The cheapest pair is Ag–Zn (3.89 Å), whose exchange takes 0.57 eV.", "The mean distance to the atoms that were nearest to each site goes from 2.61 to 2.42 Å with Zn on Ag's site (4 S, which end at 2.33 to 2.49 Å) and from 2.36 to 2.54 Å with Ag on Zn's site (4 S).", "The crystal's gap in r²SCAN is 2.31 eV, and the swap leaves no level deep in it, and no free electrons or holes.", "A learned potential (PET-OMat) gave DFT its first guesses, and found no other low minimum by pushing the atoms around this pair, leaving aside any in which it goes back. Also relaxed: Ag–Zn (3.66 Å), at the same energy; Ag–Zn (3.72 Å), 0.04 eV higher; As–Zn (3.80 Å), 0.96 eV higher; As–Zn (3.78 Å), 1.05 eV higher; As–Zn (3.89 Å), 1.06 eV higher; As–Zn (3.59 Å), 1.13 eV higher. Further pairs were relaxed only with that potential, which puts As–Zn (4.04 Å), Ag–As (3.82 Å), Ag–As (3.86 Å) and 2 more higher, though it can misrank them."]}, "run_times": {"this_property": ["The learned potential PET-OMat, relaxations of a supercell with an antisite pair (60 atoms, 12 defect positions): 49 s on 16 vCPUs (AMD EPYC).", "r²SCAN relaxation in a fixed cell, 8 runs (60 atoms, 6 k-points): from 29 s (5 steps) to 1.7 min (8 steps) on 16 vCPUs, summing to 6.1 min.", "r²SCAN single point, 17 runs (60 atoms): from 23 s to 70 s (both of those: 6 k-points, spin-polarised) on 16 vCPUs, summing to 9.8 min.", "r²SCAN single point, 2 runs (12 atoms): 10 s (30 k-points) and 18 s (90 k-points) on 4 vCPUs (AMD EPYC).", "Together these used 4.5 vCPU-hours.", "Its runs, timed or not, include those on the perfect crystal."]}}